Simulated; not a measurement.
{"formula": "AlP", "space_group": "F-43m", "property": "the electronic permittivity and Born charges in a chosen functional, on the same structure", "method": {"name": "the electrons' response, starting from the crystal as relaxed in r²SCAN", "program": "our DFT code", "settings": {"functional": "hse06"}, "run_in": "HSE06", "as_run": ["Our DFT code calculated the response to a field by perturbation theory in HSE06, on the structure from r²SCAN."], "by_quantity": ["birefringence: HSE06, on the structure from r²SCAN, of the electrons alone, at long wavelengths; in size", "electronic permittivity: HSE06, on the structure from r²SCAN", "refractive index: HSE06, on the structure from r²SCAN, of the electrons alone, at long wavelengths"], "in_general": "Perturbation theory in the chosen functional, with no U, gives the electrons' response to a uniform field, with local fields and exchange and correlation. The structure and magnetic order stay the ground state's, so a difference between functionals is the electrons' alone. Against about 20 crystals' measurements, the mean permittivity in PBEsol was typically 10% high, in r²SCAN 4% high and in HSE06 2% off, more at narrow gaps. Our DFT code, or in a repeat VASP, gives the permittivity and the Born charges, and our own scripts impose the crystal's symmetry and the charges' sum rule, and take square roots for the indices."}, "notes": ["Our DFT code calculated the response to a field by perturbation theory in HSE06, on the structure from r²SCAN."], "structure": {"cell": {"a": 5.479}, "sites": [["Al", "4a", 0, 0, 0], ["P", "4c", 0.25, 0.25, 0.25]], "relaxed_in": "r²SCAN", "starting_structure": "a measured one from the Crystallography Open Database"}, "values": {"electronic_permittivity_in_HSE06": 7.22, "refractive_index_in_HSE06": 2.686, "birefringence_in_HSE06": 0}, "notes_on_the_results": {"notes": ["Electronic permittivity ε∞, with the ions held: 7.22. Well below the gap and above the vibrations, the mean gives a refractive index of 2.686.", "Born charges in e, as means over directions: Al +2.25, P −2.25."]}, "run_times": {"this_calculation": ["Our DFT code, HSE06 single point (2 atoms, 4×4×4 k-mesh): 1 s on 16 vCPUs (Intel Xeon).", "Our DFT code, HSE06 DFPT permittivity and Born charges with their ground state (2 atoms, 4×4×4 k-mesh, 6×6×6 k-mesh for the field's response in a reduced basis, 3×3×3 k-mesh for the exact exchange in that response): 56 s on 16 vCPUs (Intel Xeon).", "Together these used 15 vCPU-minutes."]}}